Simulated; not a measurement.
{"formula": "CsKMoO4", "space_group": "P2_1/m", "property": "spin–orbit splittings at the band edges", "method": {"name": "r²SCAN with spin–orbit coupling", "program": "dft", "known_error": "In our tests on 11 semiconductors with no atom heavier than tellurium, r²SCAN's split-off energies were typically 5% under the measured ones (in Carrier and Wei, arXiv:cond-mat/0403409), while its gaps are usually too narrow, and its spin splittings have had only one test against measurement (Sakano et al., arXiv:1205.3005)."}, "notes": ["The bands, and so the gap, were made self-consistent with spin–orbit coupling, with no atom moved.", "The crystal has an inversion, which with time reversal keeps every level twofold, so no band's spins are split.", "Coordinates of k are in the reciprocal axes of the conventional cell.", "The remaining notes are on the crystal's structure and ground state.", "In a wide-gap oxide of Ti, V, Nb, Ta, Mo or W, the gap in r²SCAN is typically 0 to 15% below the measured edge of absorption, by our tests."], "values": {"r²SCAN_gap_without_the_coupling_eV": 5.06, "r²SCAN_gap_with_the_coupling_eV": 5.06, "valence_top_at": "near k = (0.25, 0, 0)", "conduction_bottom_at": "Γ", "valence_spin_splitting_meV": 0, "valence_spin_splitting_coefficient_α_eV_Å": 0, "conduction_spin_splitting_meV": 0, "conduction_spin_splitting_coefficient_α_eV_Å": 0}, "structure": {"cell": {"a": 6.588, "b": 6.501, "c": 7.88, "beta": 108.24}, "sites": [["Cs", "2e", 0.2029, 0.25, 0.4372], ["K", "2e", 0.302, 0.25, 0.9583], ["Mo", "2e", 0.7545, 0.25, 0.8252], ["O", "2e", 0.9206, 0.25, 0.0494], ["O", "2e", 0.9177, 0.25, 0.6837], ["O", "4f", 0.4156, 0.5319, 0.2163]], "relaxed_in": "r²SCAN", "starting_structure": "a calculated one from the Alexandria database"}, "ground_state": {"method": "r²SCAN", "program": "dft", "energy_above_hull_meV_per_atom": 35, "magnetic_order": "none"}, "notes_on_the_results": {"notes": ["Without the coupling, neither edge is a threefold level that lies clear of the other bands, so no split-off energy is given."]}, "run_times": {"this_property": ["r²SCAN+SOC single point with band energies (14 atoms, 30 k-points, with a search for the band edges over many further k-points): 14 s on 16 vCPUs (Intel Xeon)."]}}